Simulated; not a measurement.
{"formula": "Ba4Zr3TiO12", "space_group": "P4/mmm", "property": "Seebeck coefficient against doping and temperature", "of": {"carriers": "electrons"}, "method": {"name": "Boltzmann equation at a constant relaxation time, on HSE06's bands with spin–orbit coupling, as our own script fitted them to its levels and r²SCAN's", "program": "The DFT code and BoltzTraP2 26.3.1", "known_error": "In our only tests with gaps over 1 eV in r²SCAN, on three oxides and TiCoSb, whose gaps reach 2.2 eV, it fell short of all 14 measured coefficients, typically by a third. Our checks add no k-points between the lines that a note describes, so a value can occasionally be off by several times what they show, above all where many bands cross near an edge, as in a supercell."}, "notes": ["Each mass is that of one parabolic band with as many electrons and the same conductivity or Seebeck coefficient.", "While one sign of carrier conducts, the coefficient depends on how the relaxation time changes with energy, and not on its length. The second set of values has scattering in proportion to the density of states, which in doped crystals missed measurements by more, nearly always falling short, and sometimes had the wrong sign.", "The highest power factor is sought among the dopings of 10¹⁷ to 10²¹ per cm³ that give the coefficient the carriers' own sign, and leave the Fermi level within 0.5 eV of the gap.", "Doping only moves the Fermi level in the static crystal's bands, which is crude at 10²¹ per cm³. Phonon drag and polarons are left out, and whether the crystal can be so doped or so heated isn't calculated.", "The remaining notes are on the crystal's structure and ground state.", "The gap in r²SCAN is typically 20 to 30% too narrow, by our tests."], "caution": "Some of these results are doubtful; see the notes after them.", "values": {"net_doping_per_cm3": [1e+18, 1e+19, 1e+20, 1e+21], "seebeck_coefficient_microvolt_per_K": {"300 K": [-469, -271, -86, null], "600 K": [-531, -333, -139, null], "900 K": [-567, -368, -172, null]}, "seebeck_coefficient_with_scattering_by_density_of_states_microvolt_per_K": {"300 K": [-465, -266, -82, null], "600 K": [-526, -327, -134, null], "900 K": [-559, -361, -164, null]}, "seebeck_coefficient_by_axis_microvolt_per_K": {"a": {"300 K": [-469, -271, -86, null], "600 K": [-531, -333, -139, null], "900 K": [-567, -368, -172, null]}, "c": {"300 K": [null, null, null, null], "600 K": [null, null, null, null], "900 K": [null, null, null, null]}}, "conductivity_over_relaxation_time_1e18_per_ohm_m_s": {"300 K": [0.037, 0.37, 3.5, null], "600 K": [0.036, 0.36, 3.5, null], "900 K": [0.035, 0.34, 3.4, null]}, "conductivity_over_relaxation_time_by_axis_1e18_per_ohm_m_s": {"a": {"300 K": [0.056, 0.55, 5.3, null], "600 K": [0.053, 0.53, 5.2, null], "900 K": [0.052, 0.52, 5.0, null]}, "c": {"300 K": [null, null, null, null], "600 K": [null, null, null, null], "900 K": [null, null, null, null]}}, "fermi_level_above_the_conduction_band_bottom_eV": {"300 K": [-0.09, -0.03, 0.08, null], "600 K": [-0.22, -0.09, 0.06, null], "900 K": [-0.36, -0.17, 0.04, null]}, "conductivity_mass_in_electron_masses": {"300 K": [0.76, 0.76, 0.8, null], "600 K": [0.79, 0.79, 0.81, null], "900 K": [0.82, 0.82, 0.84, null]}, "seebeck_mass_in_electron_masses": {"300 K": [0.83, 0.81, 0.65, null], "600 K": [0.67, 0.66, 0.59, null], "900 K": [0.59, 0.58, 0.54, null]}, "highest_power_factor_over_relaxation_time_1e10_W_per_m_K2_s": {"300 K": 3.5, "600 K": 6.9, "900 K": 10}, "doping_at_that_power_factor_per_cm3": {"300 K": 3e+19, "600 K": 7e+19, "900 K": 1e+20}, "seebeck_coefficient_at_that_power_factor_microvolt_per_K": {"300 K": -167, "600 K": -167, "900 K": -172}, "gap_of_these_bands_eV": 3.31}, "structure": {"cell": {"a": 4.165, "c": 16.566}, "sites": [["Ba", "2g", 0, 0, 0.1278], ["Ba", "2g", 0, 0, 0.3831], ["Zr", "1c", 0.5, 0.5, 0], ["Zr", "2h", 0.5, 0.5, 0.2546], ["Ti", "1d", 0.5, 0.5, 0.5], ["O", "2e", 0, 0.5, 0.5], ["O", "2f", 0, 0.5, 0], ["O", "2h", 0.5, 0.5, 0.1276], ["O", "2h", 0.5, 0.5, 0.3836], ["O", "4i", 0, 0.5, 0.2544]], "relaxed_in": "r²SCAN", "starting_structure": "a calculated one from the Materials Project"}, "ground_state": {"method": "r²SCAN", "program": "dft", "energy_above_hull_meV_per_atom": 12, "magnetic_order": "none"}, "notes_on_the_results": {"notes": ["The bands are r²SCAN's, corrected by a fit to HSE06's own levels at 36 k-points. Near the edges the fit misses a point that is left out of it by about 5 meV, on average.", "The bands have a gap of 3.31 eV, against a gap of 2.23 eV in r²SCAN with spin–orbit coupling.", "The sums count the calculated bands' states within 1.2 eV of the band edges, with BoltzTraP2's limit on the Fermi function's argument (fd._FD_XMAX) set to 60. For the second set, our script finds the mean squared velocity at each energy in bins of 0.005 meV, on up to eight randomly shifted k-meshes.", "BoltzTraP2 interpolated the bands from 210 k-points that symmetry leaves distinct, and misses further points near the edges by about 2 meV. The crystal's lattice planes lie up to 16.6 Å apart, so each k-point near a band edge was put on a line of 12 across the zone, at right angles to those planes. As a check, the sums were repeated with lines of half as many, and with a Fourier series that is smoother from one line to the next, each time with other random shifts. That changes the given tables of Seebeck coefficients and conductivities by 5% or less, with a coefficient's size taken as at least 86 μV/K and at most 500. Any that it changes by over 5%, or doesn't give, is null, as is an axis's coefficient wherever its conductivity is. So is any mass or power factor that rests on one, or itself changes by over 10%, or whose best doping isn't settled. The values along an axis are null wherever it conducts under 2% as well as the best, since the fit's errors of a few meV can exceed the bands' own dispersion along it.", "A Seebeck coefficient is also null where the Fermi level would lie over 0.5 eV beyond the gap, which wasn't calculated.", "The values without an axis are for grains of all orientations side by side. It can conduct under 5% as well along c as it does at best, so the coefficient there is of little use."]}, "run_times": {"this_property": ["r²SCAN+SOC single point with band energies, 6 runs (20 atoms, 32 k-points): from 12 s (bands at 6 k-points) to 2.6 min (bands at 74 k-points) on 16 vCPUs, summing to 7.0 min.", "Gaussian-process model of a hybrid's correction to the bands, 3 runs: 1 to 2 s each on 4 vCPUs (AMD EPYC), summing to 5 s.", "HSE06+SOC single point with band energies, 3 runs (20 atoms, 16 k-points, light settings): from 79 s (bands at 9 k-points) to 1.9 min (bands at 12 k-points) on 32 vCPUs (AMD EPYC), summing to 4.7 min.", "BoltzTraP2, band interpolation and Boltzmann transport, 3 runs (20 atoms, 17 bands): from 25 s (210 irreducible k-points) to 28 s (120 irreducible k-points) on 4 vCPUs (AMD EPYC), summing to 79 s.", "Together these used 4.4 vCPU-hours."]}}